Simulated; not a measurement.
{"formula": "Cs2Mo7O22", "space_group": "C2/c", "property": "Bader charges", "method": {"name": "r²SCAN, with Bader's analysis of the density", "program": "our DFT code", "known_error": "In our tests on over 100 crystals, our DFT code's and VASP's mean charges of an element differed by 0.01 e in the median, and by about 0.3 e at most, in perchlorates, where our DFT code's match a calculation with all the electrons."}, "notes": ["Sites are numbered by element in the order of the structure's list, and are given only where an element's atoms differ by 0.05 e or more.", "A Bader charge is not an oxidation state: in a salt it's usually smaller, and in an alloy it also counts how the atoms share the space.", "Our own script averages the atoms' charges, and gives any maximum of the density on a bond between two like atoms of a non-metal or metalloid to those atoms.", "The remaining notes are on the crystal's structure and ground state.", "In a wide-gap oxide of Ti, V, Nb, Ta, Mo or W, the gap in r²SCAN is typically 0 to 15% below the measured edge of absorption, by our tests."], "values": {"mean_charges_e": {"Cs": 0.93, "Mo": 2.79, "O": -0.97}, "charges_of_unlike_sites_e": {"Mo1": 2.82, "Mo2": 2.75, "Mo3": 2.79, "Mo4": 2.81, "O1": -1.06, "O2": -0.83, "O3": -0.85, "O4": -1.11, "O5": -0.92, "O6": -0.9, "O7": -1.15, "O8": -0.89, "O9": -0.89, "O10": -1.15, "O11": -0.96}, "mean_basin_volumes_Å3": {"Cs": 38.0, "Mo": 9.4, "O": 15.5}}, "structure": {"cell": {"a": 22.063, "b": 5.505, "c": 19.591, "beta": 124.51}, "sites": [["Cs", "8f", 0.1507, 0.1629, 0.1742], ["Mo", "4e", 0, 0.1237, 0.25], ["Mo", "8f", 0.0387, 0.2441, 0.9056], ["Mo", "8f", 0.1627, 0.357, 0.8618], ["Mo", "8f", 0.1906, 0.3142, 0.5268], ["O", "8f", 0.0153, 0.0194, 0.1677], ["O", "8f", 0.0216, 0.4751, 0.6423], ["O", "8f", 0.0374, 0.1938, 0.9904], ["O", "8f", 0.0759, 0.198, 0.8204], ["O", "8f", 0.0754, 0.3129, 0.3035], ["O", "8f", 0.1303, 0.0811, 0.4742], ["O", "8f", 0.1329, 0.4208, 0.9563], ["O", "8f", 0.1733, 0.394, 0.7827], ["O", "8f", 0.1913, 0.3439, 0.6141], ["O", "8f", 0.219, 0.3608, 0.4325], ["O", "8f", 0.226, 0.1301, 0.9194]], "relaxed_in": "r²SCAN", "starting_structure": "a measured one from the Crystallography Open Database"}, "ground_state": {"method": "r²SCAN", "program": "our DFT code", "energy_above_hull_meV_per_atom": 4, "magnetic_order": "none"}, "run_times": {"this_property": ["Our DFT code, r²SCAN single point with Bader charges (62 atoms, 48 k-points): 37 s on 16 vCPUs (AMD EPYC)."]}}